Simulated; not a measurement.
{"formula": "LuPt2Si2", "space_group": "I4/mmm", "property": "Bader charges", "method": {"name": "r²SCAN, with Bader's analysis of the density", "program": "our DFT code", "known_error": "In our tests on over 100 crystals, our DFT code's and VASP's mean charges of an element differed by 0.01 e in the median, and by about 0.3 e at most, in perchlorates, where our DFT code's match a calculation with all the electrons."}, "notes": ["A Bader charge is not an oxidation state: in a salt it's usually smaller, and in an alloy it also counts how the atoms share the space.", "Our own script averages the atoms' charges, and gives any maximum of the density on a bond between two like atoms of a non-metal or metalloid to those atoms.", "Electrons between the atoms, as in an electride, count as an atom's unless the density has a maximum there.", "The values leave out spin–orbit coupling."], "caution": "The crystal's structure or ground state is in some doubt; see the notes after the results.", "values": {"mean_charges_e": {"Lu": 1.79, "Pt": -1.42, "Si": 0.52}, "mean_basin_volumes_Å3": {"Lu": 14.4, "Pt": 21.5, "Si": 13.1}}, "structure": {"cell": {"a": 4.141, "c": 9.752}, "sites": [["Lu", "2a", 0, 0, 0], ["Pt", "4d", 0, 0.5, 0.25], ["Si", "4e", 0, 0, 0.3828]], "relaxed_in": "r²SCAN", "starting_structure": "a calculated one from the Materials Project"}, "ground_state": {"method": "r²SCAN", "program": "our DFT code", "energy_above_hull_meV_per_atom": 62, "magnetic_order": "none"}, "notes_on_the_results": {"notes": ["The remaining notes are on the crystal's structure and ground state.", "The crystal lies 62 meV per atom above another structure of this formula, one built by analogy with a form of ErPt₂Si₂, in space group P4/nmm."]}, "run_times": {"this_property": ["Our DFT code, r²SCAN single point with Bader charges (5 atoms, 1,125 k-points): 21 s on 4 vCPUs (AMD EPYC)."]}}